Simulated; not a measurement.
{"series": "Permittivity and gap: perovskite SrTiO₃ with n times 2 In for Ti and 1 O vacancy, in the lowest arrangement found, stress-free", "what_changes": "the share", "about": "These values are gathered from the members' own records, and the series may have further members that aren't given here. A pair of members is compared in the methods that have both. The methods disagree on it if two put it in opposite orders, each by more than any stated margin, and it's otherwise too close to tell if one is within that margin. Signs are counted likewise. A percentage is null where the mean size is within the margin. Agreement between methods doesn't show that they're right.", "quantities": [{"quantity": "1000 over the mean static permittivity", "methods_and_checks": [{"for": ["n = 0"], "about": "DFT in VASP at 0 K, in small ordered cells, from structures that the learned potential PET-MAD proposed. Each functional has its own relaxations. A ferroelectric cell's permittivity is that of one frozen domain. So a dopant or strain that makes it more polar can lower it here, and yet raise it at room temperature, by bringing the Curie point nearer. No such permittivity has a check against measurements. Of the checks against measurements that bear on such cells, r²SCAN+rVV10 passed 2 and missed 2, as the members' records say. Undoped SrTiO₃ is slightly ferroelectric here in r²SCAN+rVV10 and PBEsol, but not in the LDA, so a change that undoes this can raise its permittivity. The real crystal isn't polar even when cold, because of its ions' quantum motion, which is left out here."}, {"for": ["n = 1 in 8 formula units, Sr₈Ti₆In₂O₂₃", "n = 1 in 4 formula units, Sr₄Ti₂In₂O₁₁"], "about": "DFT in VASP at 0 K, in small ordered cells, from structures that the learned potential PET-MAD proposed. Each functional has its own relaxations. A ferroelectric cell's permittivity is that of one frozen domain. So a dopant or strain that makes it more polar can lower it here, and yet raise it at room temperature, by bringing the Curie point nearer. No such permittivity has a check against measurements. Of the checks against measurements that bear on such cells, r²SCAN+rVV10 passed 2 and missed 3, as the members' records say. It missed the check of changes with doping and alloying. A doped cell is one arrangement in one shape of cell, either of which can decide the sign of a change. Undoped SrTiO₃ is slightly ferroelectric here in r²SCAN+rVV10 and PBEsol, but not in the LDA, so a change that undoes this can raise its permittivity. The real crystal isn't polar even when cold, because of its ions' quantum motion, which is left out here."}], "members": [{"member": "n = 0", "note": "By formal charges, its ions' shifts give a polarisation in µC/cm² of 8.6 in r²SCAN+rVV10, 13.5 in PBEsol and 0 in the LDA. Its own record lists a doubt.", "r²SCAN+rVV10": 1.5, "PBEsol": 3.1, "LDA": 1.5}, {"member": "n = 1 in 8 formula units, Sr₈Ti₆In₂O₂₃", "note": "By formal charges, its ions' shifts give a polarisation in µC/cm² of 10.4 in r²SCAN+rVV10, 12.4 in PBEsol and 9.9 in the LDA. Its own record lists a doubt.", "r²SCAN+rVV10": 10.5, "PBEsol": 10.1, "LDA": 12.1}, {"member": "n = 1 in 4 formula units, Sr₄Ti₂In₂O₁₁", "note": "As the cell repeats, its added In atoms form endless rows of sites under 4 Å apart. By formal charges, its ions' shifts give a polarisation in µC/cm² of 24.3 in r²SCAN+rVV10, 26.1 in PBEsol and 23 in the LDA. Its own record lists a doubt.", "r²SCAN+rVV10": 46.2, "PBEsol": 35.5, "LDA": 41.2}], "agreement": {"margin": 0.5, "all methods": {"on_each_member's_sign": {"agree": 3, "disagree": 0}, "on_each_pair's_order": {"agree": 3, "disagree": 0}}, "PBEsol against r²SCAN+rVV10": {"on_each_member's_sign": {"agree": 3, "disagree": 0}, "on_each_pair's_order": {"agree": 3, "disagree": 0}, "mean_difference": -3.17, "mean_absolute_difference_as_percent_of_the_mean_size": 21.8, "mean_absolute_difference_in_changes_between_members_as_percent_of_their_mean_size": 27.5}, "LDA against r²SCAN+rVV10": {"on_each_member's_sign": {"agree": 3, "disagree": 0}, "on_each_pair's_order": {"agree": 3, "disagree": 0}, "mean_difference": -1.13, "mean_absolute_difference_as_percent_of_the_mean_size": 11.3, "mean_absolute_difference_in_changes_between_members_as_percent_of_their_mean_size": 14.8}}}, {"quantity": "the permittivity between fields of ±1 MV/cm along the most polarisable axis", "methods_and_checks": [{"for": ["n = 0"], "about": "DFT in VASP at 0 K, in small ordered cells, from structures that the learned potential PET-MAD proposed. Each functional has its own relaxations. Of the checks against measurements that bear on such cells, r²SCAN+rVV10 passed none and missed 1, as the members' records say."}, {"for": ["n = 1 in 8 formula units, Sr₈Ti₆In₂O₂₃", "n = 1 in 4 formula units, Sr₄Ti₂In₂O₁₁"], "about": "DFT in VASP at 0 K, in small ordered cells, from structures that the learned potential PET-MAD proposed. Each functional has its own relaxations. Of the checks against measurements that bear on such cells, r²SCAN+rVV10 passed none and missed 1, as the members' records say. A doped cell is one arrangement in one shape of cell, either of which can decide the sign of a change."}], "members": [{"member": "n = 0", "note": "The field switches it in r²SCAN+rVV10 and PBEsol. Its own record lists a doubt.", "r²SCAN+rVV10": 239.0, "PBEsol": 267.0, "LDA": 195.0}, {"member": "n = 1 in 8 formula units, Sr₈Ti₆In₂O₂₃", "note": "Its own record lists a doubt.", "r²SCAN+rVV10": 98.9, "PBEsol": 104.0, "LDA": 83.3}, {"member": "n = 1 in 4 formula units, Sr₄Ti₂In₂O₁₁", "note": "As the cell repeats, its added In atoms form endless rows of sites under 4 Å apart. Its own record lists a doubt.", "r²SCAN+rVV10": 26.3, "PBEsol": 40.0, "LDA": 30.2}], "agreement": {"margin": 5.8, "all methods": {"on_each_member's_sign": {"agree": 3, "disagree": 0}, "on_each_pair's_order": {"agree": 3, "disagree": 0}}, "PBEsol against r²SCAN+rVV10": {"on_each_member's_sign": {"agree": 3, "disagree": 0}, "on_each_pair's_order": {"agree": 3, "disagree": 0}, "mean_difference": 15.6, "mean_absolute_difference_as_percent_of_the_mean_size": 12.9, "mean_absolute_difference_in_changes_between_members_as_percent_of_their_mean_size": 10.8}, "LDA against r²SCAN+rVV10": {"on_each_member's_sign": {"agree": 3, "disagree": 0}, "on_each_pair's_order": {"agree": 3, "disagree": 0}, "mean_difference": -18.6, "mean_absolute_difference_as_percent_of_the_mean_size": 17.4, "mean_absolute_difference_in_changes_between_members_as_percent_of_their_mean_size": 22.5}}}, {"quantity": "the gap, in eV", "methods_and_checks": [{"for": ["n = 0"], "about": "DFT in VASP at 0 K, in small ordered cells, from structures that the learned potential PET-MAD proposed. Each functional has its own relaxations, but for the hybrids and any G₀W₀, which are on the r²SCAN+rVV10 structures. Of the checks against measurements that bear on such cells, HSE06 passed 1 and missed none, as the members' records say."}, {"for": ["n = 1 in 8 formula units, Sr₈Ti₆In₂O₂₃", "n = 1 in 4 formula units, Sr₄Ti₂In₂O₁₁"], "about": "DFT in VASP at 0 K, in small ordered cells, from structures that the learned potential PET-MAD proposed. Each functional has its own relaxations, but for the hybrids and any G₀W₀, which are on the r²SCAN+rVV10 structures. Of the checks against measurements that bear on such cells, HSE06 passed 1 and missed none, as the members' records say. A doped cell is one arrangement in one shape of cell, either of which can decide the sign of a change."}], "members": [{"member": "n = 0", "note": "Its own record lists a doubt.", "r²SCAN+rVV10": 2.38, "PBEsol": 2.12, "LDA": 1.98, "HSE06": 3.49, "dielectric-dependent hybrid": 3.42}, {"member": "n = 1 in 8 formula units, Sr₈Ti₆In₂O₂₃", "note": "Its own record lists a doubt.", "r²SCAN+rVV10": 2.45, "PBEsol": 2.09, "LDA": 2.02, "HSE06": 3.61, "dielectric-dependent hybrid": 3.78}, {"member": "n = 1 in 4 formula units, Sr₄Ti₂In₂O₁₁", "note": "As the cell repeats, its added In atoms form endless rows of sites under 4 Å apart. Its own record lists a doubt.", "r²SCAN+rVV10": 3.2, "PBEsol": 2.73, "LDA": 2.92, "HSE06": 4.28, "dielectric-dependent hybrid": 4.75}], "agreement": {"margin": 0.02, "all methods": {"on_each_member's_sign": {"agree": 3, "disagree": 0}, "on_each_pair's_order": {"agree": 2, "disagree": 1}}, "PBEsol against r²SCAN+rVV10": {"on_each_member's_sign": {"agree": 3, "disagree": 0}, "on_each_pair's_order": {"agree": 2, "disagree": 1}, "mean_difference": -0.363, "mean_absolute_difference_as_percent_of_the_mean_size": 13.6, "mean_absolute_difference_in_changes_between_members_as_percent_of_their_mean_size": 25.6}, "LDA against r²SCAN+rVV10": {"on_each_member's_sign": {"agree": 3, "disagree": 0}, "on_each_pair's_order": {"agree": 3, "disagree": 0}, "mean_difference": -0.37, "mean_absolute_difference_as_percent_of_the_mean_size": 13.8, "mean_absolute_difference_in_changes_between_members_as_percent_of_their_mean_size": 18.3}, "HSE06 against r²SCAN+rVV10": {"on_each_member's_sign": {"agree": 3, "disagree": 0}, "on_each_pair's_order": {"agree": 3, "disagree": 0}, "mean_difference": 1.12, "mean_absolute_difference_as_percent_of_the_mean_size": 41.7, "mean_absolute_difference_in_changes_between_members_as_percent_of_their_mean_size": 9.8}, "dielectric-dependent hybrid against r²SCAN+rVV10": {"on_each_member's_sign": {"agree": 3, "disagree": 0}, "on_each_pair's_order": {"agree": 3, "disagree": 0}, "mean_difference": 1.31, "mean_absolute_difference_as_percent_of_the_mean_size": 48.8, "mean_absolute_difference_in_changes_between_members_as_percent_of_their_mean_size": 62.2}}}]}